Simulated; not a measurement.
{"what": "the Cl 2p, Ga 2p and O 1s XPS lines at a defect", "defect": "a dangling bond on Ga, backed by two As and one O", "passivant": "Cl", "place": "0.5 Å into the GaAs from interface 2, the lower cation-terminated (001) face of GaAs under Al₂O₃", "stack": "Al₂O₃ on Ga-terminated GaAs(001)", "model": "The clean cell has 257 atoms and is 11.3 × 11.3 Å in the plane. It repeats 18 Å of GaAs and 13 Å of amorphous Al₂O₃, with no vacuum. The cell is a periodic stack of 18 Å of GaAs(001), at its own r²SCAN lattice in the plane, and 13 Å of amorphous Al₂O₃, of about 3.2 g/cm³. The channel's two faces have 31 Ga–O and 2 Ga–H bonds. The film has just enough oxygen to close every shell. The learned potentials NEP89 and PET-MAD melted the film and cooled it over about 140 ps, with restraints that kept the faces' chosen bonds, the layers and a small dipole, and kept it from crystallising. It was chosen from several such quenches for a clean gap and a weak field in the channel, in r²SCAN. r²SCAN made and undid 24 defects in it, to let it settle, and relaxed its atoms and its period. A real interface has many local structures, and this is only one model.", "method": "XPS binding energies by ΔSCF in VASP 6.6.1, with plane waves to 420 eV and PAW potentials, in the screened hybrid HSE06, the meta-GGA r²SCAN and the GGA PBEsol, each self-consistent. A binding energy is the total energy with one core electron taken from one atom, less the ground state's, with the atoms held. The valence electrons relax about the hole. The hole is spherical and has no spin, and the other core electrons are frozen, so there are no multiplets, spin–orbit splittings, satellites or widths. The structures were relaxed beforehand in our DFT code's HSE06. The runs have the one k-point (¼, ¼, ¼). The electron leaves the cell, and the hole's periodic images are removed by this study's own solution of Komsa and Pasquarello's model, with the layers' calculated optical permittivities. That leaves a lone hole at its nearest interface, with the thick layer on each side going on for ever, and with any layer of under 8.5 Å between them as it is. No layer has free carriers. The defect has the lowest form that a search found near its site, from starts that were built by rule or proposed by learned potentials. It's named as it was built, and its bonds show what it became. Only a few of the added and near atoms have a hole. Most near ones were picked for a bond to an added atom or for the largest change of their potential in our DFT code, so they aren't typical. Each charge has the spin that a search for lower electronic states found in our DFT code, and keeps it with the hole. Of the charges that stayed at the defect, those given are up to three that HSE06 has lowest as the Fermi level crosses the gap of GaAs, with the one at its top, and the neutral one of a bare O vacancy. None under −4 was tried, and those over +4 only for some impurities and added protons. The defect's own images are removed by that model too, with static permittivities, and its cell is lined up with the clean stack at the far atoms. The PAW files are Al_GW, As_GW, Cl_GW, Ga_d, H and O. VASP's warning from BRMIX comes once, as a charged cell's run starts from neutral atoms' densities, and is harmless there. Where mixing didn't settle, a run went on by direct minimisation, and any error from FEXCP is that first try's.", "known_errors": "Against measurements, this study's HSE06 values (r²SCAN's at metals) were off on average by 0.32 eV (28.4%) in 55 shifts of atoms at interfaces or defects (with the right sign in 50 of the 51 of 0.3 eV or more), 0.33 eV (12.1%) in 16 shifts between layers (with the right sign in 16 of the 16 of 0.3 eV or more) and 0.42 eV (42% of a typical shift of 1 eV) in 38 lines counted from another element's or from a metal's Fermi level. Our marks are 25% with nine right signs in ten for each of the first two groups, and 0.5 eV for the third. By those, the first misses. Without GeO₂'s values, whose miss led us to change Ge's PAW file, the first group was 0.29 eV (26.6%) off, and the first misses. 49 more measured values have no calculated one. A measured peak's assignment to a bonding is itself often inferred, and some were measured on another shell, as Ga's and Ge's 3d. Of the shifts in the first two groups, Ga's 6 were 0.39 eV (55%) off, too small; O's 12 were 0.50 eV (32.1%) off. As a test of the frozen core, HSE06's shifts between gas molecules were set against all-electron ΔSCF in PySCF: Cl 2p was, on average over 2 shifts, 0.04 eV (4%) too large; Ga 2p was, on average over 2 shifts, 0.08 eV (5%) too large; O 1s was, on average over 15 shifts, 0.02 eV (1%) off. In r²SCAN, a cell of twice the area moved six shifts in three clean stacks by up to 0.04 eV (4% of a shift of 1 eV), and a 4 × 4 mesh of k-points by up to 0.01. A shift between two layers includes this model's interface dipole. Its error can only be judged from the band offsets, which have the functional's own error too. In our DFT code's HSE06 its barrier for holes from GaAs into amorphous Al₂O₃, as a mean over its interfaces, is 0.04 eV (1%) under the median of 3 laboratories' measurements, which span 0.7 eV. Over this study's defects the size checks average 0.02, 0.03 and 0.07 eV at charges 0, ±1 and ±2 (about 9, 3 and 6% of the initial-state changes), though far-reaching forms have none. At ±3 and ±4, where few have one, the correction for the defect's images averages 0.4 eV (25%). No higher charge has one, so those are the least sure. ", "conventions": "A shift is positive where the binding energy is higher, and counts from a layer's mean line in the clean stack: Ga 2p from that of the GaAs and O 1s from that of the amorphous Al₂O₃. A mean line is that of the layer's regular inner atoms, with their mean initial state and the mean screening of up to three of them. A shift's initial-state part is that of the core's Kohn–Sham level in the ground state, and its final-state part is the rest, which comes from how the hole is screened. Each binding energy is calculated as a difference from the same line in a gas, and put on an absolute scale by the measured Cl 2p₃/₂ at 207.22 eV in HCl (as given in Jolly, Lawrence Berkeley Laboratory report LBL-2565, 1974, on an old scale that is probably about 0.2 eV low) and O 1s at 539.9 eV in H₂O (as given in Huang, J. Chem. Theory Comput., 20, 7990, 2024). A shift uses no measured value. The valence edge of GaAs is its bulk's, at the layer's middle in the clean stack, in each functional's own bands, and a crystal's includes spin–orbit coupling. Its distance from this cell's last filled level is our DFT code's, with r²SCAN's for PBEsol. A measurement from the Fermi level is higher by that level's height over the edge. An IAO charge is an atom's charge in our DFT code's intrinsic atomic orbitals, in HSE06, without the hole. Atoms keep their numbers in the clean stack. A depth counts from the plane that divides two layers, which an interface's own atoms can lie on either side of. Interface 1 is the upper cation-terminated (001) face of GaAs under Al₂O₃. Interface 2 is the lower cation-terminated (001) face of GaAs under Al₂O₃. Added atoms follow the last. A change is an atom's binding energy with the defect, less its own in the clean stack. Places in Å count from the defect's centre, with z across the layers.", "mean_lines_of_the_clean_stack": [{"line": "Ga 2p", "layer": "GaAs", "inner_atoms": 40, "of_which_a_hole_counts_in_the_mean": 1, "shift_eV": "the zero", "Ga 2p binding energy from the valence edge of GaAs, less that of gaseous GaCl₃ from the vacuum, eV": {"HSE06": -9.63, "r²SCAN": -9.4, "PBEsol": -9.11}, "standard_deviation_of_their_initial_state_shifts_in_PBEsol_eV": 0.05, "slope_of_the_layer's_initial_state_shifts_along_z_in_PBEsol_eV_per_nm": -0.04, "part of the line that is screening by the other layers, in the continuum model, eV": 0.02}, {"line": "O 1s", "layer": "amorphous Al₂O₃", "inner_atoms": 54, "of_which_a_hole_counts_in_the_mean": 3, "shift_eV": "the zero", "O 1s binding energy from the valence edge of GaAs, eV": {"HSE06": 531.19, "r²SCAN": 531.46, "PBEsol": 531.67}, "standard_deviation_of_their_initial_state_shifts_in_PBEsol_eV": 0.45, "slope_of_the_layer's_initial_state_shifts_along_z_in_PBEsol_eV_per_nm": 0.04, "part of the line that is screening by the other layers, in the continuum model, eV": -0.14}], "the_same_atoms_in_the_clean_stack": [{"atom": "Ga1", "place": "0.5 Å into the GaAs from interface 2", "bonds_angstrom": {"H121": 1.558, "O117": 1.892, "As16": 2.439, "As9": 2.454}, "iao_charge": 0.39, "Ga 2p shift, eV": {"HSE06": 0.03, "r²SCAN": 0.05, "PBEsol": 0.0}, "parts_of_PBEsol's_shift_eV": {"initial_state": -0.42, "final_state": 0.42}}, {"atom": "O126", "place": "1.1 Å into the amorphous Al₂O₃ from interface 2", "bonds_angstrom": {"Al230": 1.809, "Ga6": 1.945, "Al148": 1.946}, "bond_angles_degrees": [104, 116, 139], "iao_charge": -0.84, "O 1s shift, eV": {"HSE06": -0.42, "r²SCAN": -0.46, "PBEsol": -0.45}, "parts_of_PBEsol's_shift_eV": {"initial_state": 0.47, "final_state": -0.92}}], "with_the_defect": [{"charge": "0", "net_spin_moment_mu_B": 0, "Fermi levels at which our DFT code's HSE06 has it lowest of the charges that stayed at the defect, in eV over the valence edge of GaAs where that layer comes nearest, in a gap of 1.25 eV": [0.0, 1.25], "place": "0.2 Å into the GaAs from interface 2", "new_bonds_angstrom": {"Ga1–Cl258": 2.22}, "atoms_with_a_hole": [{"atom": "Cl258", "which": "added", "place": "0.5 Å into the amorphous Al₂O₃ from interface 2", "bonds_angstrom": {"Ga1": 2.219}, "iao_charge": -0.23, "Cl 2p₃/₂ binding energy from the valence edge of GaAs, eV": {"HSE06": 198.1, "r²SCAN": 198.32, "PBEsol": 198.47}}, {"atom": "Ga1", "which": "bonded to the added Cl", "place": "0.8 Å into the GaAs from interface 2", "bonds_angstrom": {"O117": 1.863, "Cl258": 2.219, "As16": 2.407, "As9": 2.417}, "iao_charge": 0.51, "Ga 2p shift, eV": {"HSE06": 0.51, "r²SCAN": 0.49, "PBEsol": 0.41}, "parts_of_PBEsol's_shift_eV": {"initial_state": -0.07, "final_state": 0.48}, "change_eV": {"HSE06": 0.48, "r²SCAN": 0.44, "PBEsol": 0.4}, "parts_of_PBEsol's_change_eV": {"initial_state": 0.35, "final_state": 0.05}}, {"atom": "O126", "which": "3.6 Å from the defect's centre", "place": "1.2 Å into the amorphous Al₂O₃ from interface 2", "bonds_angstrom": {"Al230": 1.824, "Al148": 1.907, "Ga6": 1.945}, "bond_angles_degrees": [105, 115, 139], "iao_charge": -0.84, "O 1s shift, eV": {"HSE06": -0.67, "r²SCAN": -0.71, "PBEsol": -0.7}, "parts_of_PBEsol's_shift_eV": {"initial_state": 0.2, "final_state": -0.9}, "change_eV": {"HSE06": -0.25, "r²SCAN": -0.25, "PBEsol": -0.25}, "parts_of_PBEsol's_change_eV": {"initial_state": -0.27, "final_state": 0.02}}], "near_atoms_angstrom": {"Ga1": [0.41, -0.81, 0.64], "Cl258": [-0.41, 0.81, -0.64], "O117": [1.32, -2.0, -0.47], "As9": [1.55, 0.75, 2.1], "As16": [-1.36, -1.95, 1.81], "Al238": [1.54, -1.77, -2.28], "O183": [0.85, -0.25, -3.22], "O126": [-3.12, 1.08, -1.42], "O173": [2.03, 2.08, -2.16], "Ga6": [-3.09, 2.11, 0.23], "Al184": [-0.66, -1.04, -3.65], "Al243": [0.99, 1.51, -3.46], "O122": [1.85, 3.45, 0.24], "Al230": [-2.2, 1.84, -2.8], "O232": [-2.12, -0.1, -3.41], "O250": [-0.54, 2.38, -3.28], "Ga4": [2.69, -3.15, 0.26], "As14": [-1.44, 3.67, 1.4], "Ga19": [0.08, -3.46, 3.11]}, "PBEsol's initial-state changes of the near atoms' lines, with no hole, eV": {"Ga1 2p": 0.35, "O117 1s": 0.21, "As9 3d": 0.05, "As16 3d": 0.1, "Al238 2p": 0.09, "O183 1s": -0.09, "O126 1s": -0.27, "O173 1s": -0.08, "Ga6 2p": -0.02, "Al184 2p": -0.04, "Al243 2p": -0.03, "O122 1s": 0.01, "Al230 2p": -0.02, "O232 1s": -0.09, "O250 1s": -0.12, "Ga4 2p": 0.1, "As14 3d": 0.0, "Ga19 2p": 0.05}}], "agreement_of_the_functionals_on_the_changes": {"margin": 0.1, "all methods": {"on_each_atom's_sign": {"agree": 2, "disagree": 0}, "on_each_pair's_order": {"agree": 1, "disagree": 0}}, "r²SCAN against HSE06": {"on_each_atom's_sign": {"agree": 2, "disagree": 0}, "on_each_pair's_order": {"agree": 1, "disagree": 0}, "mean_difference": -0.02, "mean_absolute_difference_as_percent_of_the_mean_size": 5.5, "mean_absolute_difference_in_changes_between_atoms_as_percent_of_their_mean_size": 5.5}, "PBEsol against HSE06": {"on_each_atom's_sign": {"agree": 2, "disagree": 0}, "on_each_pair's_order": {"agree": 1, "disagree": 0}, "mean_difference": -0.04, "mean_absolute_difference_as_percent_of_the_mean_size": 11.0, "mean_absolute_difference_in_changes_between_atoms_as_percent_of_their_mean_size": 11.0}}, "median minutes for one hole on 32 CPUs, with each functional starting from the last one's orbitals": {"PBEsol": 4.6, "r²SCAN": 5.4, "HSE06": 38.7}, "run_times": ["single points of the ground state in VASP, in PBEsol, then r²SCAN, then HSE06, 2 runs (257 atoms): 3,080 to 5,069 s each on 32 vCPUs (AMD EPYC, Intel Xeon).", "single points with a core hole in VASP, in PBEsol, then r²SCAN, then HSE06, 9 runs (257 atoms): 2,431 to 4,464 s each on 32 vCPUs (AMD EPYC, Intel Xeon)."]}